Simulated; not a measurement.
{"formula": "MgTiPd2", "space_group": "P4/mmm", "property": "relaxed structure and formation energy", "method": {"name": "r²SCAN", "program": "dft", "known_error": "On alloys and other crystals with few anions or none in our tests, it missed measured formation enthalpies by 0.05 eV per atom and volumes by 1.5% on average. Its competing phases and elements may have used any of our builds. Put on one zero, their energies agreed within 0.13 meV per atom in nine of ten, but about one magnetic run in fifty ended in another state."}, "notes": ["A learned potential took the relaxation's first steps, and DFT finished it. No distortion of lower symmetry was looked for, except any that an order of spins or orbitals brings, so the crystal may be unstable against one.", "The hull is built from a list of measured and predicted phases of these elements, in the same method. Most of those were relaxed by a learned potential and then loosely by DFT, which in a few left the potential's cell as it was.", "In our tests the cohesive energies of 22 transition metals missed by 0.4 eV per atom on average, and a compound carries its elements' errors in proportion.", "The states at the Fermi level are averaged over about 0.1 eV.", "The formation energy is relative to hcp Mg, ω-Ti (lower in r²SCAN than its usual form) and fcc Pd (ferromagnetic in r²SCAN, unlike the real metal; the moments lower that metal by about 10 meV per Pd atom).", "This is the lowest state found from seven collinear starts."], "caution": "Some of these results are doubtful; see the notes after them.", "values": {"formation_energy_eV_per_atom": -0.622, "energy_above_hull_meV_per_atom": 14, "cohesive_energy_eV_per_atom": 4.27, "band_gap_eV": 0.0, "states_at_fermi_level_per_eV_per_atom": 0.82, "unenhanced_sommerfeld_coefficient_mJ_per_K2_per_mol_of_atoms": 1.93, "density_g_per_cm3": 7.39, "volume_Å3_per_atom": 16.01, "magnetic_order": "none", "dimensions_of_bonding": 3, "is_polar": false, "nearest_neighbours_Å": {"Ti–Pd": 2.68, "Mg–Pd": 2.83}, "neighbours": {"Mg": "8 Pd at 2.83 Å and 4 Mg at 3.13 Å", "Ti": "8 Pd at 2.68 Å and 4 Ti at 3.13 Å", "Pd": "4 Ti at 2.68 Å, 4 Mg at 2.83 Å and 5 Pd (1 at 3.02 and 4 at 3.13 Å)"}, "shortest_distances_of_other_pairs_Å": {"Mg–Ti": 3.27}, "lowest_mixture_of_other_formulas": [{"formula": "MgPd", "space_group": "Pm-3m", "share_of_atoms": 0.5, "formation_energy_eV_per_atom": -0.717, "structure_is_from": "the Materials Project"}, {"formula": "Ti2Pd3", "space_group": "Cmcm", "share_of_atoms": 0.312, "formation_energy_eV_per_atom": -0.616, "structure_is_from": "the Materials Project"}, {"formula": "Ti2Pd", "space_group": "I4/mmm", "share_of_atoms": 0.188, "formation_energy_eV_per_atom": -0.453, "structure_is_from": "the Materials Project"}], "energy_above_that_mixture_meV_per_atom": 14}, "structure": {"cell": {"a": 3.13, "c": 6.535}, "sites": [["Mg", "1a", 0, 0, 0], ["Ti", "1b", 0, 0, 0.5], ["Pd", "2h", 0.5, 0.5, 0.2688]], "relaxed_in": "r²SCAN", "before_relaxation": {"source": "a calculated one from the Alexandria database", "space_group": "P4/mmm", "cell": {"a": 3.101, "c": 6.753}, "sites": [["Mg", "1a", 0, 0, 0], ["Ti", "1b", 0, 0, 0.5], ["Pd", "2h", 0.5, 0.5, 0.2654]]}}, "notes_on_the_results": {"notes": ["Learned potentials relaxed some other structures of this formula and put them higher, and DFT didn't calculate them, so one may still be lower. The nearest is in space group Fm-3m, and is estimated to lie about 20 meV per atom higher.", "The relaxed crystal is itself among the listed phases, one from Alexandria."]}, "run_times": {"relaxation_and_ground_state": ["The learned potential PET-MAD, first guess at the structure, which DFT may not use (4 atoms): 17 s on 4 vCPUs (AMD EPYC).", "r²SCAN single point, 10 runs: from 3 s (4 atoms, 486 k-points, light settings) to 20 s (8 atoms, 256 k-points, spin-polarised, light settings) on 4 vCPUs (AMD EPYC), summing to 97 s.", "r²SCAN relaxation (4 atoms, 576 k-points, 8 steps): 12 s on 4 vCPUs (AMD EPYC).", "r²SCAN relaxation, 3 runs (4 atoms, 3,150 k-points): from 16 s (9 steps) to 24 s (spin-polarised, 8 steps) on 16 vCPUs (AMD EPYC), summing to 64 s.", "r²SCAN single point with band energies (4 atoms, 648 k-points, bands at 306 k-points): 12 s on 4 vCPUs (AMD EPYC).", "Together these used 26 vCPU-minutes."]}}